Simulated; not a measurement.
{"material": "amorphous W₆₇Si₃₃", "nominal_atomic_percent": {"Si": 33.0, "W": 67.0}, "how_its_cells_were_made": "The learned potential PET-MAD-S 1.6 cooled 6 melts of about 100 atoms (starting temperature 2800 to 3300 K) at 31 to 36 K/ps, with its pressure corrected to DFT's, to 45% of their starting temperature, and then to 300 K in a few ps. VASP, in r²SCAN at one k-point, without spin, then relaxed each glass's atoms and volume at 0 K. So fast a quench leaves more disorder than a real glass has, and the composition may really crystallise or unmix.", "cell": "Number 1 of 6. One cell's values scatter about the glass's.", "atoms_in_the_cell": {"Si": 33, "W": 67}, "structure": {"method": "A learned potential's quench, relaxed in r²SCAN by VASP.", "cubic_cell_side_angstrom": 11.456, "positions_angstrom": {"Si": [[7.56, 7.01, 9.47], [4.52, 3.8, 7.59], [0.65, 2.45, 10.05], [3.95, 7.99, 10.51], [3.39, 11.26, 1.27], [9.09, 4.91, 8.07], [6.23, 10.45, 8.72], [1.89, 8.04, 2.94], [10.45, 4.67, 4.5], [2.04, 0.87, 3.21], [9.24, 1.6, 4.45], [2.85, 4.83, 2.83], [0.77, 6.96, 1.25], [9.1, 7.72, 2.39], [7.31, 9.64, 6.54], [8.12, 7.27, 7.07], [2.19, 4.29, 7.36], [10.7, 8.6, 5.49], [8.47, 2.25, 10.95], [1.28, 6.63, 7.66], [6.64, 4.54, 5.4], [9.47, 10.71, 3.63], [2.18, 2.9, 4.68], [8.74, 10.29, 11.23], [5.33, 3.9, 9.95], [9.21, 3.28, 2.61], [4.14, 8.67, 5.92], [10.77, 6.04, 10.96], [9.96, 11.31, 8.67], [0.9, 11.17, 1.19], [10.04, 1.51, 6.78], [7.66, 5.41, 1.29], [3.05, 11.13, 8.31]], "W": [[8.49, 9.31, 8.81], [10.61, 0.71, 11.1], [2.03, 9.15, 0.5], [8.24, 5.56, 3.81], [9.9, 2.59, 8.91], [6.1, 6.89, 5.45], [11.19, 9.64, 10.41], [7.26, 0.03, 4.67], [4.3, 10.39, 10.42], [0.12, 3.43, 6.41], [4.4, 0.92, 4.53], [3.04, 1.78, 6.77], [3.28, 10.01, 3.62], [7.24, 2.88, 8.9], [0.23, 4.73, 9.04], [1.64, 5.44, 5.03], [2.04, 10.64, 6.1], [10.98, 1.26, 2.5], [8.32, 8.18, 4.69], [0.75, 0.75, 8.1], [6.82, 0.39, 10.81], [0.17, 9.09, 7.78], [7.58, 9.84, 2.03], [8.56, 4.87, 10.52], [3.39, 6.64, 1.14], [0.54, 3.71, 2.92], [10.16, 7.2, 8.91], [5.02, 10.94, 6.55], [5.79, 9.42, 4.15], [5.52, 8.05, 8.28], [0.53, 10.15, 3.79], [10.52, 3.26, 0.4], [8.44, 0.94, 1.8], [8.64, 3.43, 6.16], [1.39, 4.73, 0.21], [3.47, 5.72, 9.4], [9.78, 10.67, 6.11], [4.99, 1.29, 8.73], [10.4, 9.8, 1.56], [3.91, 4.17, 0.5], [10.5, 6.26, 6.43], [2.91, 3.01, 9.5], [6.52, 7.41, 2.36], [6.03, 2.23, 6.29], [5.72, 0.34, 2.12], [4.03, 2.49, 2.52], [6.48, 3.15, 0.71], [8.82, 7.7, 0.01], [6.53, 8.95, 10.94], [1.72, 8.04, 5.52], [1.38, 7.39, 10.13], [11.1, 7.09, 3.65], [3.73, 6.24, 6.72], [7.79, 0.67, 7.59], [4.3, 4.09, 4.98], [6.79, 2.61, 3.59], [3.94, 7.02, 3.87], [1.79, 2.11, 0.87], [10.16, 5.46, 1.76], [6.43, 5.38, 8.02], [5.74, 6.26, 11.13], [1.99, 0.25, 10.49], [0.36, 1.12, 5.11], [4.74, 9.05, 1.5], [4.48, 1.6, 11.34], [5.58, 4.93, 2.75], [2.88, 8.59, 8.2]]}}, "density": {"method": "The volume that VASP's r²SCAN gave after the learned potential's quench.", "known_error": "Against 31 measured amorphous metals it was 3% high on average, and its root-mean-square error in a change was 9%.", "g_per_cm3": 14.6}, "resistivity": {"method": "Calculated by the Kubo–Greenwood formula, in r²SCAN without spin, by our plane-wave PAW DFT code, at 500 eV on a shifted 3×3×3 mesh. The formula's delta function is broadened to a half-width of 0.1 eV at 1/e of its height. The conductivity is averaged over the axes. The structure is VASP's relaxed one, with no thermal motion, so the temperature enters only by the Fermi function. Spin–orbit coupling, localisation beyond the cell, and a real sample's impurities, voids and surfaces are left out.", "known_error": "It narrowly missed our bar on 93 measured amorphous metals with under 40% of Mn, Fe and Co. It was about 10% low on average, and the root-mean-square error of the logarithm was 26% (32% among films), against 53% for one constant. By a split made afterwards, the 71 that are based on transition metals give 21% against 28%, with 83% of clearly different pairs in the right order, where our bar is 85%. All ten that measure over 300 µΩ cm came out at 0.4 to 0.7 of that. Only one of the 93 held nitrogen, and none was a boride or phosphide of an early transition metal.", "cautions": ["Some of these results are doubtful; see the notes after them."], "at_300_k_microohm_cm": 183.0, "at_other_broadenings_microohm_cm": {"0.05 eV": 194.0, "0.2 eV": 174.0, "0.4 eV": 162.0}, "notes_on_the_results": {"cautions": ["In this cell, the program found no broadening at which the conductivity is level at 300 K.", "Among the checked alloys that were calculated at 100 to 200 µΩ cm, one constant did as well as this method (22%), so a small difference from another such alloy may not be real."]}}, "density_of_states": {"method": "Our sums over the same levels, in r²SCAN without spin, by our plane-wave PAW DFT code, each broadened by exp(−x²/s²) with s = 0.15 eV, and counting both spins.", "known_error": "It wasn't checked against measurements. A measured Sommerfeld coefficient is larger than the bare one, by the electrons' coupling to vibrations and spins.", "at_the_fermi_level_per_ev_and_atom": 0.5}, "run_times": ["r²SCAN ground state and Kubo–Greenwood sums in our DFT code (100 atoms): 162 s on 16 vCPUs (AMD EPYC)."]}